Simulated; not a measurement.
{"formula": "Hg2CdSe3", "space_group": "Cc", "property": "quasiparticle band gap", "method": {"name": "G₀W₀ from HSE06, without phonons or spin–orbit coupling", "program": "dft", "known_error": "In our tests on six crystals whose gaps in r²SCAN are too narrow to start from, G₀W₀ from HSE06 without spin–orbit coupling was 0.1 to 0.5 eV wider than the measured gap."}, "notes": ["Spin–orbit coupling on Hg can narrow the gap by tenths of an eV or more where its p or d states form a band edge, above all a degenerate one.", "The DFT code gives the quasiparticle levels, and our own scripts extrapolate them in plane waves and k-points and interpolate them onto a denser mesh of k-points."], "caution": "Some of these results are doubtful; see the notes after them.", "structure": {"cell": {"a": 7.507, "b": 13.003, "c": 7.514, "beta": 109.53}, "sites": [["Hg", "4a", 0.001, 0.0832, 0.0008], ["Hg", "4a", 0, 0.2505, 0.5], ["Cd", "4a", 0.5001, 0.0833, 0.4993], ["Se", "4a", 0.3737, 0.4163, 0.1246], ["Se", "4a", 0.377, 0.082, 0.1266], ["Se", "4a", 0.3762, 0.249, 0.6243]], "relaxed_in": "r²SCAN+rVV10", "starting_structure": "a calculated one from the Alexandria database"}, "values": {"band_gap_eV": 0.47, "gap_type": "direct", "valence_top_at": "Γ", "conduction_bottom_at": "Γ", "least_direct_gap_eV": 0.47, "numerical_error_eV": 0.07, "quasiparticle_weight_at_valence_top": 0.73, "quasiparticle_weight_at_conduction_bottom": 0.75, "gap_between_the_same_states_in_HSE06_eV": 0.38, "gap_between_the_same_states_with_bare_exchange_eV": 5.3, "band_gap_with_spin_orbit_eV": null}, "ground_state": {"method": "r²SCAN+rVV10", "program": "dft", "energy_above_hull_meV_per_atom": 20, "band_gap_eV": 0.0, "band_gap_with_spin_orbit_eV": 0.0, "magnetic_order": "none"}, "notes_on_the_results": {"notes": ["Those differ slightly, which adds to the error of any difference between the runs, and can by itself fail a check.", "On 20 k-points, with the screening and the empty bands cut off at 100 eV, G₀W₀'s gap is an unconverged 0.31 eV. Extrapolating the mesh, from 8 and 20 points, changes that by +0.05 eV. Extrapolating the basis, by runs with harder PAW files and cutoffs of up to 260 eV on a coarser mesh, and by a remainder that is fitted to higher cutoffs in small cells, changes it by +0.11 eV. The numerical error is about ±0.07 eV, mostly from the basis.", "The gap with spin–orbit coupling isn't given. The coupling's effect is taken from r²SCAN's band edges, and without a hybrid the crystal has hardly any gap.", "The remaining notes are on the crystal's structure and ground state.", "The ground state's bands, in r²SCAN+rVV10, touch or overlap only slightly, and that functional can close a real gap."]}, "run_times": {"this_property": ["G₀W₀@HSE06 quasiparticle energies with their ground state, 3 runs (12 atoms): from 20 s (1 k-point, 952 bands, 105 eV screening cutoff) to 53 s (1 k-point, 3,398 bands, 260 eV screening cutoff) on 16 vCPUs (AMD EPYC), summing to 1.8 min.", "G₀W₀@HSE06 quasiparticle energies with their ground state (12 atoms, 20 k-points, 893 bands, 100 eV screening cutoff): 51 s on 60 vCPUs (Intel Xeon).", "G₀W₀@HSE06 quasiparticle energies with their ground state (12 atoms, 1 k-point, 893 bands, 100 eV screening cutoff): 24 s on 4 vCPUs (AMD EPYC).", "HSE06 ground state for G₀W₀, with its SCF unconverged (12 atoms, 1 k-point): 18 s on 16 vCPUs (AMD EPYC).", "G₀W₀@HSE06 quasiparticle energies with their ground state (12 atoms, 1 k-point, 1,771 bands, 165 eV screening cutoff): 3.6 min on 16 vCPUs (AMD EPYC).", "r²SCAN+rVV10 single point with band energies (12 atoms, 135 k-points, bands at 6 k-points): 63 s on 4 vCPUs (Intel Xeon Platinum 8175M).", "r²SCAN single point (12 atoms, 3×3×3 k-mesh): 10 s on 4 vCPUs (AMD EPYC 9R45).", "r²SCAN single point (12 atoms, 294 k-points): 44 s on 16 vCPUs (AMD EPYC).", "r²SCAN single point with band energies, 2 runs (12 atoms, 135 k-points): 25 s (bands at 5 k-points) and 50 s (bands at 211 k-points) on 16 vCPUs (AMD EPYC).", "Together these used 3.0 vCPU-hours."]}}